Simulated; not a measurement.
{"material": "amorphous Si₆₉Al₁₆Ti₁₅ oxide", "nominal_atomic_percent": {"Al": 5.48, "O": 65.75, "Si": 23.63, "Ti": 5.14}, "how_its_cells_were_made": "The learned potential PET-MAD-S 1.6 cooled 6 melts of about 102 atoms (starting temperature 4000 to 4500 K) at 87 to 98 K/ps, with its pressure corrected to DFT's, to 45% of their starting temperature, and then to 300 K in a few ps. VASP, in r²SCAN+rVV10 without spin, then relaxed each glass's atoms and volume at 0 K. Springs kept the hot anions from pairing. So fast a quench leaves more disorder than a real glass has, and the composition may really crystallise or unmix.", "cell": "Number 6 of 6. One cell's values scatter about the glass's.", "atoms_in_the_cell": {"Al": 6, "O": 67, "Si": 24, "Ti": 5}, "structure": {"method": "A learned potential's quench, last relaxed in r²SCAN+rVV10 by our DFT code.", "cubic_cell_side_angstrom": 11.363, "positions_angstrom": {"Al": [[9.49, 11.33, 7.97], [10.96, 4.66, 4.98], [3.96, 5.66, 2.3], [7.24, 10.5, 6.8], [7.46, 3.95, 10.63], [8.02, 0.0, 3.78]], "O": [[9.15, 4.92, 10.53], [4.51, 0.06, 6.42], [10.29, 7.51, 7.6], [0.69, 6.16, 8.91], [7.66, 5.68, 2.65], [7.24, 2.65, 9.49], [1.17, 9.82, 7.11], [10.8, 2.92, 9.39], [10.59, 5.66, 1.78], [7.21, 0.22, 10.43], [8.37, 3.47, 3.9], [4.55, 0.11, 3.72], [1.19, 4.64, 10.84], [2.38, 10.89, 0.49], [9.36, 1.48, 11.24], [6.15, 6.9, 7.19], [2.63, 4.42, 8.55], [5.16, 7.85, 9.46], [9.31, 10.43, 3.15], [10.65, 1.08, 7.37], [8.76, 1.05, 4.95], [9.85, 8.26, 1.88], [10.81, 8.78, 5.43], [0.59, 1.11, 10.92], [5.65, 2.08, 5.16], [3.07, 9.26, 2.42], [10.91, 3.25, 0.84], [3.47, 8.56, 11.33], [10.27, 3.1, 5.63], [3.77, 2.24, 7.68], [5.34, 0.72, 8.85], [8.28, 7.71, 5.9], [4.92, 10.51, 1.05], [6.72, 10.92, 5.14], [6.86, 3.9, 0.88], [2.98, 4.37, 1.74], [0.91, 10.12, 9.83], [3.67, 4.25, 6.09], [0.43, 4.11, 3.54], [11.32, 5.08, 6.66], [1.54, 2.18, 2.11], [4.2, 1.97, 1.55], [7.74, 7.85, 9.07], [7.11, 5.41, 5.19], [7.74, 0.55, 7.83], [2.77, 8.6, 8.76], [10.4, 2.0, 3.13], [5.31, 4.55, 3.19], [0.95, 7.66, 2.48], [5.32, 6.11, 1.3], [2.88, 11.25, 8.49], [1.41, 2.82, 6.92], [11.22, 10.36, 1.03], [1.31, 7.26, 6.53], [1.97, 8.86, 4.63], [11.27, 7.05, 11.35], [3.25, 6.8, 3.36], [3.08, 6.37, 10.14], [6.97, 0.71, 2.59], [9.63, 10.87, 9.59], [8.99, 9.93, 6.92], [8.68, 10.28, 0.65], [9.65, 5.7, 4.51], [6.21, 9.49, 7.65], [3.36, 2.82, 3.85], [6.79, 5.34, 9.76], [8.4, 5.54, 7.51]], "Si": [[3.47, 9.8, 0.97], [6.37, 5.04, 1.89], [8.26, 5.1, 4.03], [8.75, 11.36, 10.85], [6.28, 8.06, 8.36], [11.04, 7.22, 1.61], [1.93, 5.38, 9.63], [10.77, 2.2, 10.88], [0.21, 6.48, 7.42], [2.32, 8.1, 3.23], [0.89, 10.92, 11.26], [9.44, 2.36, 4.41], [7.48, 6.36, 6.44], [2.86, 3.49, 7.28], [3.63, 7.85, 9.92], [3.02, 2.85, 2.22], [6.85, 1.14, 9.16], [9.6, 8.45, 6.44], [9.8, 9.86, 1.74], [4.09, 0.7, 7.86], [1.91, 9.95, 8.57], [1.02, 8.73, 5.9], [5.31, 0.48, 5.07], [0.16, 2.96, 2.44]], "Ti": [[11.07, 2.76, 7.47], [8.24, 6.1, 9.25], [10.88, 5.24, 0.01], [4.69, 3.57, 4.71], [5.27, 0.57, 2.09]]}}, "density": {"method": "The volume that VASP's r²SCAN+rVV10 gave after the learned potential's quench.", "known_error": "It was 4% from the measured density (root mean square) in 45 oxide glasses and dense films.", "g_per_cm3": 2.43}, "thermal_conductivity": {"method": "Calculated by the harmonic theory of Allen and Feldman, in r²SCAN+rVV10 without spin, by our plane-wave PAW DFT code. That relaxed the cell's atoms again at its volume, to 0.003 eV/Å, and found its force constants by perturbation theory, at 500 eV and Γ. They were interpolated to 4×4×4 wavevectors, with the long-ranged forces of the Born charges. A mode's diffusivity sums its couplings to the others by the heat flux, and we gave that sum's delta function a Gaussian's standard deviation of 1.4 meV, which is four spacings of the lower half of the modes. The modes have Bose–Einstein statistics, and the structure is frozen at every temperature. Anharmonicity, the long free paths of sound waves, any electrons' heat and a film's interfaces are left out.", "known_error": "It usually reads low, and it failed its check on films. For about 55 bulk oxide glasses at room temperature, it gave a median 0.8 of the measured value, and 0.65 to 1.1 for eight in ten. About a quarter of those were measured as diffusivities, which we multiplied by our own heat capacities. For 19 oxide and nitride films the median was 0.8 too, but that range was 0.5 to 1.6, and it predicted the changes between one laboratory's films no better than assuming none. In–Zn and In–Ga–Zn oxides read 0.45 to 0.75, and no oxide of Hf or Zr could be checked. Other temperatures are nearly unchecked, and the cold values can be much lower still, as Si₃N₄'s was at 100 K.", "at_300_k_w_per_m_k": 0.842, "along_x_y_and_z_at_300_k_w_per_m_k": [0.861, 0.812, 0.852], "by_temperature_w_per_m_k": {"100 K": 0.426, "150 K": 0.587, "200 K": 0.699, "250 K": 0.78, "300 K": 0.842, "400 K": 0.926, "500 K": 0.978, "600 K": 1.01}}, "dielectric_response": {"method": "Perturbation theory in r²SCAN+rVV10 by our DFT code, on a shifted 2×2×2 mesh, with the ions' part from the harmonic modes at Γ. One soft mode can dominate that part in a cell.", "known_error": "These weren't themselves checked against measurements. In 356 oxide cells both constants were a median 2% above those of a method in VASP, whose static constant erred by about 25% against measured oxides. That one was 1.6 to 1.8 times too high for five of nine films with much La or Zr, and only 0.4 to 0.6 of the four highest measured constants, those of Nb₂O₅, SrTa₂O₆, LaLuO₃ and a bismuth borate.", "electronic_dielectric_constant": 2.44, "static_dielectric_constant": 4.83, "mean_born_charges_e": {"Al": 2.7, "O": -1.68, "Si": 3.27, "Ti": 3.54}}, "run_times": ["r²SCAN+rVV10 relaxation, perturbation theory with a field and Allen–Feldman sums in our DFT code (102 atoms): 483 s on 16 vCPUs (AMD EPYC)."]}